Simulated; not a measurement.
{"formula": "Zr4Au3In", "space_group": "P4/mmm", "property": "a calculation that gave no result", "of": {"calculation": "a Mössbauer calculation", "settings": {"element": "Au"}}, "method": {"name": "a Mössbauer calculation, for the crystal as relaxed in r²SCAN", "program": "dft"}, "caution": "The crystal's structure or ground state is in some doubt; see the notes after the results.", "structure": {"cell": {"a": 4.411, "c": 8.311}, "sites": [["Zr", "4i", 0, 0.5, 0.2426], ["Au", "1a", 0, 0, 0], ["Au", "1b", 0, 0, 0.5], ["Au", "1c", 0.5, 0.5, 0], ["In", "1d", 0.5, 0.5, 0.5]], "relaxed_in": "r²SCAN", "starting_structure": "a calculated one from the Alexandria database"}, "ground_state": {"method": "r²SCAN", "program": "dft", "energy_above_hull_meV_per_atom": 59, "magnetic_order": "antiferromagnetic"}, "notes_on_the_results": {"notes": ["The electrons settled in another state when they were calculated again.", "The remaining notes are on the crystal's structure and ground state.", "DFT often gives a metal weak moments that the real one lacks, so this one's may not be real."]}, "run_times": {"this_calculation": ["r²SCAN single point with electric field gradients (8 atoms, 2,366 k-points, spin-polarised, 800 eV cutoff): 6.7 min on 16 vCPUs (Intel Xeon)."]}}